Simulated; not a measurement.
{"guest": "O", "face": "C54-TiSi₂(111)", "about": "O in place of Si, from the face inwards. That bears on whether it gathers at the face of a growing film of TiSi2, or is buried in it. The face was cut from the crystal with a = 4.81, b = 8.27, c = 8.54 Å, with Si outermost.", "method": "Plane-wave PAW DFT in VASP 6.6.1, with its usual datasets at 450 eV. rev-vdW-DF2 made the structures, from the proposals of the learned potential PET-MAD. RPBE, BEEF-vdW and r²SCAN+rVV10 are single points on those, with all lengths scaled to each one's own lattice. The face is an ideal one, in a small cell with no other defect, and energies are electronic unless they say otherwise. The slab is Ti18Si36, 10.6 Å thick with its lowest 15 atoms held, in a cell of 0.68 nm² by 24.4 Å. Its k-mesh is 3×2 shifted for structures and 5×4 shifted for energies, which are extrapolated from a Gaussian smearing of 0.2 eV, and have a dipole correction. The slab's runs have no spin, and each state was tested for a magnet from one start in rev-vdW-DF2. As the clean slab relaxed, an atom moved by 1.07 Å from the ideal cut. Against rev-vdW-DF2's, lengths are +0.7% in RPBE, -0.1% in BEEF-vdW, -0.4% in r²SCAN+rVV10. The guest is counted from H2O less H2, in the gas, and the atom that it replaces from solid Si, which needn't be in equilibrium with this compound.", "search": "One Si atom was replaced in each of 4 of its planes. At each site, PET-MAD relaxed 32 starts up to 1.5 Å off the site, and DFT the lowest one or two that stayed within 2.4 Å of it and left the other atoms on theirs. Any structure in which whole planes of the film had slid was set aside, even if lower, since these values are for the unfaulted film. The guest may be lower between the atoms, on top of the face, or where a neighbour has filled the site, none of which is sought here, and nor is any barrier.", "known_errors": ["Our check against measurements, mostly quoted ones, had only lone atoms in pure metals, with no halogen and only two on a lattice site. It added the interstitials' zero-point energies. For the deepest H's energy against the enthalpy of solution in the bulk, in 14 cases (H), rev-vdW-DF2 was off by a mean 0.11 eV (24% of their mean size), and by 21% in the changes between them, which met our mark. The first figure is 42% in RPBE, 52% in BEEF-vdW and 23% in r²SCAN+rVV10. For the face's state against the deepest, beside the enthalpy of segregation, in 15 cases (C, S, Si and H), rev-vdW-DF2 was off by a mean 0.29 eV (23% of their mean size), and by 56% in the changes between them, which missed our mark. The first figure is 25% in RPBE, 25% in BEEF-vdW and 30% in r²SCAN+rVV10. Those on a lattice site were off by 0.70 eV (50%) and 0.75 eV (79%), against measurements that we had marked beforehand as weak.", "In random samples, the differences between a case's states and tops moved by a mean 0.01 eV (1% of their mean size) and at most 0.10 eV, in 174 cases, with two more k-points each way in rev-vdW-DF2. Lone atoms' formation energies then moved by a mean 0.01 eV (1% of their mean size) and at most 0.14 eV, in 171 cases. The Bader charges' grid wasn't tested.", "Our DFT code, a second code with its own datasets, differed on the energies between states and tops by a mean 0.02 eV (1% of their mean size) and at most 0.14 eV, in 122 cases, and in r²SCAN+rVV10 by a mean 0.02 eV (1% of their mean size) and at most 0.15 eV, in 122 cases. It didn't repeat the formation energies.", "On lattice sites, a larger slab moved those differences in rev-vdW-DF2 by a mean 0.11 eV (13% of their mean size) and at most 0.53 eV, in 18 cases, and the formation energies by a mean 0.09 eV (5% of their mean size) and at most 0.59 eV, in 20 cases.", "Between the atoms, a larger slab moved those differences in rev-vdW-DF2 by a mean 0.08 eV (4% of their mean size) and at most 0.37 eV, in 9 cases, and the formation energies by a mean 0.05 eV (4% of their mean size) and at most 0.20 eV, in 9 cases.", "With three times the starts, on the same potential, 1 of 119 states and 1 of 15 tops were new or over 0.05 eV lower."], "sites": [{"site_under_the_outermost_atoms_Å": 0.0, "the_guest_lies": "beside or over the vacancy, rather than in it", "formation_energy_eV": {"rev-vdW-DF2": -0.92, "RPBE": -0.56, "BEEF-vdW": -0.8, "r²SCAN+rVV10": -0.97, "range": "0.41 eV, 50% of their mean size", "signs": "agree"}, "energy_over_that_at_4.4_Å_eV": {"rev-vdW-DF2": -2.51, "RPBE": -2.6, "BEEF-vdW": -2.68, "r²SCAN+rVV10": -2.58, "range": "0.17 eV, 7% of their mean size", "signs": "agree"}, "in_rev-vdW-DF2": {"move_off_the_site_Å": 2.36, "height_over_the_clean_face's_outermost_atoms_Å": -0.08, "nearest_neighbours_Å": {"Si": [1.71], "Ti": [1.97, 2.14]}, "bader_charge_e": -1.41, "largest_move_of_a_film_atom_Å": 0.27, "it_and_its_neighbours_Å": "O 0.00 0.00 -0.08; Si -1.63 -0.09 -0.57; Ti 0.18 1.75 -0.96; Ti 0.76 -1.18 -1.70"}}, {"site_under_the_outermost_atoms_Å": 0.6, "the_guest_lies": "beside or over the vacancy, rather than in it", "formation_energy_eV": {"rev-vdW-DF2": -0.52, "RPBE": -0.09, "BEEF-vdW": -0.39, "r²SCAN+rVV10": -0.52, "range": "0.43 eV, 113% of their mean size", "signs": "agree"}, "energy_over_that_at_4.4_Å_eV": {"rev-vdW-DF2": -2.11, "RPBE": -2.12, "BEEF-vdW": -2.27, "r²SCAN+rVV10": -2.14, "range": "0.16 eV, 7% of their mean size", "signs": "agree"}, "in_rev-vdW-DF2": {"move_off_the_site_Å": 0.95, "height_over_the_clean_face's_outermost_atoms_Å": -0.52, "nearest_neighbours_Å": {"Ti": [1.93, 1.97, 2.13]}, "bader_charge_e": -1.17, "largest_move_of_a_film_atom_Å": 0.55, "it_and_its_neighbours_Å": "O 0.00 0.00 -0.52; Ti 1.70 0.87 -0.84; Ti -0.97 1.11 -1.83; Ti -1.41 -1.55 -0.89"}}, {"site_under_the_outermost_atoms_Å": 3.1, "the_guest_lies": "beside or over the vacancy, rather than in it", "formation_energy_eV": {"rev-vdW-DF2": 1.24, "RPBE": 1.74, "BEEF-vdW": 1.56, "r²SCAN+rVV10": 1.32, "range": "0.50 eV, 34% of their mean size", "signs": "agree"}, "energy_over_that_at_4.4_Å_eV": {"rev-vdW-DF2": -0.34, "RPBE": -0.3, "BEEF-vdW": -0.31, "r²SCAN+rVV10": -0.3, "range": "0.04 eV, 13% of their mean size", "signs": "agree"}, "in_rev-vdW-DF2": {"move_off_the_site_Å": 1.35, "height_over_the_clean_face's_outermost_atoms_Å": -1.8, "nearest_neighbours_Å": {"Si": [1.83], "Ti": [1.93, 2.2]}, "bader_charge_e": -1.41, "largest_move_of_a_film_atom_Å": 0.5, "it_and_its_neighbours_Å": "O 0.00 0.00 -1.80; Si -0.65 -0.43 -0.14; Ti 1.06 1.38 -0.98; Ti 1.52 -1.59 -1.78"}}, {"site_under_the_outermost_atoms_Å": 4.4, "the_guest_lies": "beside or over the vacancy, rather than in it", "formation_energy_eV": {"rev-vdW-DF2": 1.59, "RPBE": 2.03, "BEEF-vdW": 1.87, "r²SCAN+rVV10": 1.62, "range": "0.44 eV, 25% of their mean size", "signs": "agree"}, "in_rev-vdW-DF2": {"move_off_the_site_Å": 1.29, "height_over_the_clean_face's_outermost_atoms_Å": -5.34, "nearest_neighbours_Å": {"Si": [1.76], "Ti": [1.94, 2.22]}, "bader_charge_e": -1.43, "largest_move_of_a_film_atom_Å": 0.2, "it_and_its_neighbours_Å": "O 0.00 0.00 -5.34; Si 0.08 0.42 -7.05; Ti 1.05 1.46 -4.62; Ti 1.60 -1.53 -5.58"}}], "run_times": ["rev-vdW-DF2 single points on a crystal at several volumes in VASP, 2 runs (2 to 6 atoms): 395 to 784 s each on 16 vCPUs (AMD EPYC).", "RPBE single points on a crystal at several volumes in VASP, 2 runs (2 to 6 atoms): 23 to 281 s each on 16 vCPUs (AMD EPYC).", "BEEF-vdW single points on a crystal at several volumes in VASP, 2 runs (2 to 6 atoms): 395 to 917 s each on 16 vCPUs (AMD EPYC).", "r²SCAN+rVV10 single points on a crystal at several volumes in VASP, 2 runs (2 to 6 atoms): 367 to 1,004 s each on 16 vCPUs (AMD EPYC).", "a search with the learned potential PET-MAD, 5 runs (54 atoms): 49 to 89 s each on 16 vCPUs (AMD EPYC).", "rev-vdW-DF2 relaxation of a slab in VASP, with the learned potential PET-MAD choosing the steps, 11 runs (54 atoms): 394 to 991 s each on 16 vCPUs (AMD EPYC, Intel Xeon).", "rev-vdW-DF2 single point on a slab in VASP, with Bader's charges by critic2, 7 runs (54 atoms): 620 to 1,036 s each on 16 vCPUs (AMD EPYC, Intel Xeon).", "RPBE, BEEF-vdW and r²SCAN+rVV10 single points on a slab in VASP, 5 runs (54 atoms): 1,650 to 3,169 s each on 16 vCPUs (AMD EPYC).", "rev-vdW-DF2 test for spin in VASP, 5 runs (54 atoms): 614 to 1,145 s each on 16 vCPUs (AMD EPYC).", "rev-vdW-DF2 relaxation of a molecule, and its single points in four functionals, in VASP, 2 runs (2 to 3 atoms): 132 to 209 s each on 16 vCPUs (AMD EPYC)."]}